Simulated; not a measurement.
{"formula": "Hg2SnSiP4", "space_group": "I-4", "property": "Raman spectrum", "method": {"name": "harmonic modes at Γ, from force constants, Born charges and Raman tensors by perturbation theory in r²SCAN, with Placzek's formula for a powder's areas at 532 nm and 300 K, off resonance", "program": "The DFT code, with our own scripts for the modes, their symmetries and their areas", "known_error": "In our tests on 40 insulators, half of 110 measured Raman lines were met within 1.4%, and nine in ten within 7%; the line of largest area was the one that is measured strongest in 8 of 10 crystals (whose spectra we took from memory), and no efficiency was set against a measured one."}, "notes": ["Strongest means of largest area. Widths aren't calculated, and a narrow line may stand taller.", "Only a few kinds of bond are examined in naming a mode's motion, so it may also stretch others.", "The values leave out spin–orbit coupling."], "caution": "Some of these results are doubtful; see the notes after them.", "values": {"lines_allowed_by_symmetry": 15, "strongest_line_cm-1": 302, "strongest_line_percent_of_area": 32, "strongest_line_efficiency_1e-9_per_cm_per_sr": 7000, "total_efficiency_1e-9_per_cm_per_sr": 22000, "lines": [{"frequency_cm-1": 40, "symmetry": "E", "area_percent_of_strongest": null, "kinetic_energy_and_motion": "Hg 88%"}, {"frequency_cm-1": 55, "symmetry": "B", "area_percent_of_strongest": 13, "kinetic_energy_and_motion": "Hg 90%"}, {"frequency_cm-1": 60, "symmetry": "B", "area_percent_of_strongest": 61, "kinetic_energy_and_motion": "Hg 39%, Sn 38%, P 15%"}, {"frequency_cm-1": 90, "symmetry": "E", "area_percent_of_strongest": 6, "kinetic_energy_and_motion": "Sn 47%, Hg 34%"}, {"frequency_cm-1": 177, "symmetry": "E", "area_percent_of_strongest": 35, "kinetic_energy_and_motion": "P 45%, Si 26%, Sn 17%"}, {"frequency_cm-1": 216, "symmetry": "B", "area_percent_of_strongest": 5, "kinetic_energy_and_motion": "P 44%, Sn 29%, Si 19%"}, {"frequency_cm-1": 274, "symmetry": "E", "area_percent_of_strongest": 5, "kinetic_energy_and_motion": "P 92%"}, {"frequency_cm-1": 279, "symmetry": "B", "area_percent_of_strongest": 13, "kinetic_energy_and_motion": "P 84%"}, {"frequency_cm-1": 291, "symmetry": "A", "area_percent_of_strongest": 6, "kinetic_energy_and_motion": "P 100%"}, {"frequency_cm-1": 302, "symmetry": "A", "area_percent_of_strongest": 100, "kinetic_energy_and_motion": "P 100%"}, {"frequency_cm-1": 324, "symmetry": "E", "area_percent_of_strongest": 26, "kinetic_energy_and_motion": "P 81%"}, {"frequency_cm-1": 349, "symmetry": "B", "area_percent_of_strongest": 5, "kinetic_energy_and_motion": "P 89%"}, {"frequency_cm-1": 356, "symmetry": "A", "area_percent_of_strongest": 35, "kinetic_energy_and_motion": "P 100%"}, {"frequency_cm-1": 449, "symmetry": "E", "area_percent_of_strongest": 4, "kinetic_energy_and_motion": "Si 58%, P 42%; stretches Si–P"}, {"frequency_cm-1": 450, "symmetry": "B", "area_percent_of_strongest": 2, "kinetic_energy_and_motion": "Si 54%, P 46%; stretches Si–P"}], "optical_modes_by_where_symmetry_allows_them": {"Raman": "3A", "Raman and infrared": "6B + 6E"}, "mean_electronic_permittivity": 13.2}, "structure": {"cell": {"a": 5.782, "c": 11.119}, "sites": [["Hg", "2a", 0, 0, 0], ["Hg", "2c", 0, 0.5, 0.25], ["Sn", "2b", 0, 0, 0.5], ["Si", "2d", 0, 0.5, 0.75], ["P", "8g", 0.225, 0.2711, 0.6338]], "relaxed_in": "r²SCAN", "starting_structure": "a calculated one from the Open Quantum Materials Database"}, "ground_state": {"method": "r²SCAN", "program": "dft", "energy_above_hull_meV_per_atom": 16, "magnetic_order": "none"}, "notes_on_the_results": {"notes": ["Its lines under 50 cm⁻¹ aren't counted among the strongest, in the shares or in the efficiencies. They lie close to the laser's own line, and their areas go nearly as the inverse square of an unsure frequency. As calculated, and in percent of the strongest line above 50 cm⁻¹, the area is 15 at 40 cm⁻¹.", "In the vibration at 302 cm⁻¹, with the largest move of an atom taken as 0.1 Å, the first-order changes of length include +0.03 Å for Si–P (2.26 Å long), +0.08 Å for Sn–P (2.52 Å long) and −0.06 to −0.05 Å for Hg–P (2.55 to 2.58 Å long).", "For the three strongest lines above 50 cm⁻¹, the sites with at least 15% of the kinetic energy are: P (100%) in the A line at 302 cm⁻¹; Sn (38%), Hg2 (32%) and P (15%) in the B line at 60 cm⁻¹; P (100%) in the A line at 356 cm⁻¹. An element's sites are numbered in the structure's order.", "With a least direct gap of only 0.78 eV in r²SCAN, the Raman strengths are rough, and in our test a gap of 1.2 eV gave ZnO the wrong strongest line. They grow fast as a gap narrows, so any error in the gap shows in them, and a laser of 2.33 eV that is near the real gap, or above it, gives other strengths, by resonance.", "Polar modes are given at their transverse frequencies, with only the Raman area that is scattered within about 15 cm⁻¹ of those. Their longitudinal and oblique waves scatter at other frequencies, up to 463 cm⁻¹, and are left out of the lines, the total and the shares.", "A separate calculation of its harmonic spectrum, by frozen waves, found no imaginary mode at its own wavevectors.", "The remaining notes are on the crystal's structure and ground state.", "Without spin–orbit coupling, a narrow gap in r²SCAN of a compound of Sb, Te, Hg or Tl can be too wide as well as too narrow."]}, "run_times": {"this_property": ["r²SCAN DFPT Γ-point phonons, permittivity and Born charges with their ground state (8 atoms, 200 k-points, further k-points of its own for the field's response): 6.2 min on 4 vCPUs (Intel Xeon 6975P-C).", "r²SCAN DFPT Raman tensors and χ⁽²⁾ with their ground state (8 atoms, 4×4×4 k-mesh, 9×9×9 k-mesh for the density and further k-points of its own for the field's response): 17 min on 16 vCPUs (AMD EPYC).", "Together these used 5.0 vCPU-hours."]}}